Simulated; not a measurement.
{"formula": "CoSb3", "space_group": "Im-3", "property": "the elastic constants, and the bulk, shear and Young's moduli", "method": {"name": "small strains, starting from the crystal as relaxed in OFR2", "program": "VASP 6.6.1", "run_in": "OFR2", "as_run": ["VASP strained the relaxed crystal, in OFR2."], "in_general": "The cell is strained slightly along each independent direction, its atoms are relaxed, and the elastic constants are read from the stresses, in the ground state's own method and magnetic order. The moduli are Hill's means for a dense polycrystal at 0 K. They say how a perfect crystal gives at first, and nothing of when it yields or breaks. Our DFT code, VASP or ABINIT gives the forces and stresses, and our own scripts fit the constants to them. Outside our DFT code they also relax the atoms, and they correct VASP's stress for its cutoff."}, "notes": ["VASP strained the relaxed crystal, in OFR2."], "values": {"bulk_modulus_in_GPa": 96, "shear_modulus_in_GPa": 65, "Young's_modulus_in_GPa": 160}, "structure": {"cell": {"a": 8.997}, "sites": [["Co", "8c", 0.25, 0.25, 0.25], ["Sb", "24g", 0, 0.1587, 0.3339]], "relaxed_in": "OFR2", "starting_structure": "a measured one from the Crystallography Open Database"}, "notes_on_the_results": {"notes": ["Elastic constants in GPa (atoms relaxed under strains of about 1%): C₁₁ = 206, C₁₂ = 41.4, C₄₄ = 56.1.", "A polycrystal, by Hill's mean: bulk modulus 96.2 GPa, shear modulus 65.5 GPa, Young's modulus 160 GPa, Poisson's ratio 0.22."]}, "run_times": {"this_calculation": ["The learned potential PET-OMat, finite-difference Hessian to precondition DFT's relaxation, 2 runs (16 atoms): 10 to 11 s each on 4 vCPUs (AMD EPYC).", "VASP, OFR2 relaxation in a fixed cell for the elastic constants, 2 runs (16 atoms, 8×8×8 k-mesh): 66 min (5 steps) and 1.9 h (3 steps) on 32 vCPUs (AMD EPYC).", "Together these used 95 vCPU-hours."]}}